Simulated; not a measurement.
{"formula": "Mg3ZrCo8", "space_group": "P3m1", "property": "plasma frequency and Fermi velocity", "method": {"name": "r²SCAN", "program": "The DFT code and BoltzTraP2 26.3.1", "known_error": "In our tests on 28 metals, its plasma frequencies missed the measured ones by 13% in the median and were mostly too high, most of all in the magnets Fe and FeSn, at 1.7 and 2.6 times the measured."}, "notes": ["BoltzTraP2 interpolated the bands from 173 irreducible k-points. The sums over the Fermi surface are at 300 K, without spin–orbit coupling. The plasma frequency is Drude's, unscreened. All electrons are taken to have one mean free path λ, which isn't calculated. Correlations that make electrons heavier are left out.", "These are the figures of the magnetic order that is given, and can change much with that order.", "The remaining notes are on the crystal's structure and ground state.", "r²SCAN puts the magnetic metals Cr, Fe and Co too low in energy beside many of their compounds, so one that has been made can seem unstable, most of all where that element is among its competing phases.", "r²SCAN can give a metal moments that are too large, or that the real one lacks, and can choose the wrong order."], "values": {"plasma_frequency_eV": 3.8, "rms_fermi_velocity_1e5_m_per_s": 3.1, "resistivity_times_mean_free_path_1e-16_ohm_m2": 12.8, "lowest_plasma_frequency_eV": 3.62, "highest_plasma_frequency_eV": 3.89, "resistivity_times_mean_free_path_along_best_axis_1e-16_ohm_m2": 11.8, "resistivity_times_mean_free_path_along_worst_axis_1e-16_ohm_m2": 15.3, "spin_polarisation_of_current_percent": 39}, "structure": {"cell": {"a": 4.84, "c": 7.913}, "sites": [["Mg", "1a", 0, 0, 0], ["Mg", "1a", 0, 0, 0.3689], ["Mg", "1b", "1/3", "2/3", 0.4828], ["Zr", "1b", "1/3", "2/3", 0.8631], ["Co", "1c", "2/3", "1/3", 0.4326], ["Co", "1c", "2/3", "1/3", 0.9275], ["Co", "3d", 0.4985, 0.5015, 0.179], ["Co", "3d", 0.8366, 0.1634, 0.678]], "relaxed_in": "r²SCAN", "starting_structure": "a calculated one from the Alexandria database"}, "ground_state": {"method": "r²SCAN", "program": "dft", "energy_above_hull_meV_per_atom": 11, "magnetic_order": "ferromagnetic"}, "notes_on_the_results": {"notes": ["The plasma frequency is 3.89 eV in the ab plane and 3.62 along c, with a root mean square of 3.80.", "The resistivity times λ is 11.8 × 10⁻¹⁶ Ω m² in the ab plane and 15.3 along c, with a harmonic mean of 12.8.", "The mean plasma frequency is 3.16 eV for the majority spin and 2.11 eV for the minority spin, which add in squares. In these sums the two spins have 0.18 and 0.59 states per eV and atom, with root-mean-square velocities of 5.39 and 1.95 × 10⁵ m/s. With one relaxation time, the current's spin polarisation is 39%, in favour of the majority spin."]}, "run_times": {"this_property": ["r²SCAN single point with band energies, 3 runs (12 atoms, 800 k-points, spin-polarised): from 39 s (bands at 69 k-points) to 80 s (bands at 320 k-points) on 16 vCPUs (AMD EPYC), summing to 2.9 min.", "BoltzTraP2, band interpolation and Boltzmann transport, 2 runs (12 atoms, 20 bands): 14 s (173 irreducible k-points) and 15 s (69 irreducible k-points) on 4 vCPUs (AMD EPYC).", "Together these used 48 vCPU-minutes."]}}